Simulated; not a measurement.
{"material": "A free film of polar orthorhombic (Pca2₁) Hf0.5Zr0.5O2 with (001) faces, 6 layers of cations thick, in a 1×2 cell, at its crystal's own lattice, with 2 × (OH⁻ added on the polarisation's positive face and H⁺ added on its negative one) in the cell, doped with 1 × (2 Ga for Hf and 1 O vacancy) in the cell", "series": ["A free film of polar orthorhombic (Pca2₁) Hf0.5Zr0.5O2 with (001) faces, 6 layers of cations thick, in a 1×2 cell, at its crystal's own lattice, with 2 × (OH⁻ added on the polarisation's positive face and H⁺ added on its negative one) in the cell, doped with 1 × (a dopant's neutral group) in the cell. What changes is the dopant.", "A free film of a compound in the phase polar orthorhombic (Pca2₁) with (001) faces, 6 layers of cations thick, in a 1×2 cell, at its crystal's own lattice, with 2 × (OH⁻ added on the polarisation's positive face and H⁺ added on its negative one) in the cell, doped with 1 × (2 Ga for the host's cation and 1 O vacancy) in the cell. What changes is the compound.", "A free film of Hf0.5Zr0.5O2, 6 layers of cations thick, with 4 in each, at its crystal's own lattice, doped with 1 × (2 Ga for Hf and 1 O vacancy) in the cell. What changes is the phase and its face."], "method": "Plane-wave PAW DFT in VASP 6.6.1, with static nuclei and a 600 eV cutoff, on a neutral periodic film of Zr12Hf10Ga2O49H4 with 14 Å of vacuum and a dipole correction. It was cut from the crystal's r²SCAN+rVV10 structure (indexed on a cell of 5.249, 5.038 and 5.061 Å at 90.0°, 90.0° and 90.0°), with a face of 5.038 × 10.498 Å at 90.0°. Hf and Zr fill alternate planes, which cross the film. Energies are on a 2×1 k-mesh that is shifted off Γ. Levels are on a 2×1 one with Γ, which can miss a band's edge, and so are HSE06's energies, as differences from r²SCAN+rVV10's. One-shot HSE06 is HSE06's energy and levels on r²SCAN+rVV10's orbitals, without self-consistency. There is no vibrational energy, substrate or electrode. The cell has 24 cation sites, 4 in each layer, so the dopants aren't dilute. At each depth the learned potential PET-MAD, with an electrostatic term of ours, searched their sites and surroundings, from the undoped film's r²SCAN+rVV10 structure. The dopants stay in the named layers of cations, or for an anion beside them, and anything that only balances their charge may lie about a layer further. The middle is only 2 layers under a face's, so it isn't the bulk. It is both central layers, which dopants may share, so the sign of the vacuum's step there can depend on which the search took. The faces' water and hydroxyls start as in the undoped film. Their protons may move, and their O may be replaced or taken, but they weren't otherwise searched again. A vacancy is the undoped film's site that ends empty, so one at an adsorbed water's or hydroxyl's place means that this has filled the vacancy in the lattice. A dopant may also take a Zr's place, and that Zr then takes a nearby Hf's in its layer. r²SCAN+rVV10 relaxed the lowest few, with every atom free and steps from PET-MAD, and the other functionals' values are single points on the lowest that keeps the phase, or failing that the lowest. For the solution energy the undoped film takes up 2 cations of β-Ga2O3 and gives off 2 cations of monoclinic HfO2. By our own mark, a doped film keeps its phase if the bonds of the half of its cations that lie furthest from the dopants are, as vectors, within 0.16 Å of the undoped film's on average.", "known_errors": ["r²SCAN+rVV10's segregation energies, against 4 estimated from annealed surfaces (Y in ZrO2 and Al2O3, Ca in MgO and Mg in Al2O3): 143% off on average (our mark is 50%), and 3 are too large in size; 4 of 4 have the right sign. This missed our marks. Their trends across dopants, and the solution energies, are unchecked.", "The crystals' ionisation energies in HSE06, one-shot or self-consistent, against 9 from photoemission on oxides and GaN: 7% off on average (our mark is 10%), and 3 are too large in size; the changes between them are 71% off (mark 50%), and 24 of 27 go the right way. This missed our marks.", "A search with twice the effort, from another seed, found a lower form, by over 0.05 eV a cell, in 3 of 35 of the dopants' depths that keep their phase. The largest gain was 1.05 eV a cell, or 70% of their mean solution energy.", "With hydrogen on the faces, the levels depend on which of several nearly tied arrangements is lowest. In 33 of our first 94 watered films with several forms, those within 0.1 eV of each other differed by over 0.5 eV in the vacuum's step, and by up to 1.9 eV, or 30% of an ionisation energy.", "In PBEsol, Quantum ESPRESSO's energies for each area differ from VASP's by 1.1% on average, in 82 of our bare films.", "On average over the 306 of our bare Hf0.5Zr0.5O2 films that had both, one-shot HSE06 differs from self-consistent HSE06 by 0.2% in the energy for each area, +0.05 eV (+0.6%) in the ionisation energy and +0.13 eV (+2.4%) in the gap.", "A dopant's own empty level may be further off. One-shot gaps are wider than self-consistent ones by 10% in TiO2, 32% in CeO2, and within 5% of them in our other compounds that had both.", "A doped film often has several nearly tied forms, and which is lowest can change the vacuum's step by 1 eV, or as much as its whole size."], "doubts": ["Some of these results are doubtful; see the notes after them."], "thickness_at_the_crystal's_density_nm": 1.52, "the_polarisation's_positive_face": "bottom", "segregation_energy_eV_per_Ga": {"about": "The film's energy with the dopants there, over that with them in its middle.", "in the top layer": {"r²SCAN+rVV10": -0.898, "r²SCAN": -0.774, "PBEsol": -0.732, "LDA": -0.887, "one-shot HSE06": -0.678, "methods_agree_on_the_sign": "yes"}, "in the bottom layer": {"r²SCAN+rVV10": -0.672, "r²SCAN": -0.603, "PBEsol": -0.528, "LDA": -0.565, "one-shot HSE06": -0.534, "methods_agree_on_the_sign": "yes"}}, "about_the_edges": "Against the vacuum beside each face. The film's own edges are its last filled and first empty levels, wherever in the film they lie.", "the_undoped_film's_own_edges_eV": {"r²SCAN+rVV10": {"top": {"ionisation_energy": 5.89, "electron_affinity": 1.69}, "bottom": {"ionisation_energy": 6.86, "electron_affinity": 2.65}, "gap": 4.21}, "one-shot HSE06": {"top": {"ionisation_energy": 6.64, "electron_affinity": 1.31}, "bottom": {"ionisation_energy": 7.61, "electron_affinity": 2.27}, "gap": 5.33}}, "about_the_sites": "Coordinations are Hoppe's effective ones, with their weighted bond lengths, and charges are Bader's. A vacancy's place is the undoped film's O site that is left over when the others are paired with the doped film's anions. Those often move so that two or more sites share the vacancy, and another of them, a few Å away, could then as well have been given.", "with_the_dopants": {"in the top layer": {"search": "PET-MAD relaxed 1227 starts, of which 0 left the phase, and r²SCAN+rVV10 relaxed 3. Of PET-MAD's starts, 18 came from the forms that like dopants or hosts take. The others ended +0.00 and +0.07 eV from this one.", "r²SCAN+rVV10_change_in_the_bonds_far_from_them_A": 0.01, "that_change_in_each_layer_from_the_top_A": [0.67, 0.19, 0.06, 0.02, 0.01, 0.0], "solution_energy_eV_per_Ga": {"r²SCAN+rVV10": -0.121, "r²SCAN": -0.099, "PBEsol": -0.131, "LDA": -0.145, "one-shot HSE06": -0.075, "methods_agree_on_the_sign": "yes"}, "change_from_the_undoped_film_in_the_top's_vacuum_over_the_bottom's_eV": {"r²SCAN+rVV10": -0.02, "r²SCAN": -0.02, "PBEsol": -0.02, "LDA": -0.02}, "the_film's_own_edges_eV": {"r²SCAN+rVV10": {"top": {"ionisation_energy": 5.63, "electron_affinity": 1.96}, "bottom": {"ionisation_energy": 6.62, "electron_affinity": 2.94}, "gap": 3.67}, "one-shot HSE06": {"top": {"ionisation_energy": 6.43, "electron_affinity": 1.65}, "bottom": {"ionisation_energy": 7.41, "electron_affinity": 2.63}, "gap": 4.78}}, "r²SCAN+rVV10_sites": [{"what": "Ga", "depth_under_the_top_layer_A": 0.13, "coordination": 4.5, "bond_A": 1.946, "bader_charge_e": 1.92}, {"what": "Ga", "depth_under_the_top_layer_A": 0.11, "distances_to_those_before_A": [3.72], "coordination": 4.5, "bond_A": 1.941, "bader_charge_e": 1.93}, {"what": "O vacancy", "depth_under_the_top_layer_A": -1.45, "distances_to_those_before_A": [2.52, 4.49]}]}, "in the middle": {"search": "PET-MAD relaxed 971 starts, of which 280 left the phase, and r²SCAN+rVV10 relaxed 6. Of PET-MAD's starts, 16 came from the forms that like dopants or hosts take. The others ended -0.18 (out of the phase), +0.13, +0.18, +0.18 and +0.31 eV from this one.", "r²SCAN+rVV10_change_in_the_bonds_far_from_them_A": 0.14, "that_change_in_each_layer_from_the_top_A": [0.52, 0.57, 0.45, 0.09, 0.04, 0.02], "solution_energy_eV_per_Ga": {"r²SCAN+rVV10": 0.777, "r²SCAN": 0.676, "PBEsol": 0.601, "LDA": 0.742, "one-shot HSE06": 0.602, "methods_agree_on_the_sign": "yes"}, "change_from_the_undoped_film_in_the_top's_vacuum_over_the_bottom's_eV": {"r²SCAN+rVV10": 1.11, "r²SCAN": 1.11, "PBEsol": 1.04, "LDA": 1.04}, "the_film's_own_edges_eV": {"r²SCAN+rVV10": {"top": {"ionisation_energy": 7.0, "electron_affinity": 2.9}, "bottom": {"ionisation_energy": 6.84, "electron_affinity": 2.75}, "gap": 4.1}, "one-shot HSE06": {"top": {"ionisation_energy": 7.78, "electron_affinity": 2.45}, "bottom": {"ionisation_energy": 7.62, "electron_affinity": 2.29}, "gap": 5.33}}, "r²SCAN+rVV10_sites": [{"what": "Ga", "depth_under_the_top_layer_A": 5.29, "coordination": 4.4, "bond_A": 1.953, "bader_charge_e": 1.94}, {"what": "Ga", "depth_under_the_top_layer_A": 5.42, "distances_to_those_before_A": [3.4], "coordination": 4.5, "bond_A": 1.924, "bader_charge_e": 1.94}, {"what": "O vacancy", "depth_under_the_top_layer_A": 3.37, "distances_to_those_before_A": [2.27, 4.18]}]}, "in the bottom layer": {"search": "PET-MAD relaxed 1268 starts, of which 2 left the phase, and r²SCAN+rVV10 relaxed 3. Of PET-MAD's starts, 18 came from the forms that like dopants or hosts take. The others ended +0.02 and +0.09 eV from this one.", "r²SCAN+rVV10_change_in_the_bonds_far_from_them_A": 0.01, "that_change_in_each_layer_from_the_top_A": [0.0, 0.01, 0.02, 0.06, 0.14, 0.48], "solution_energy_eV_per_Ga": {"r²SCAN+rVV10": 0.106, "r²SCAN": 0.072, "PBEsol": 0.073, "LDA": 0.177, "one-shot HSE06": 0.068, "methods_agree_on_the_sign": "yes"}, "change_from_the_undoped_film_in_the_top's_vacuum_over_the_bottom's_eV": {"r²SCAN+rVV10": -0.1, "r²SCAN": -0.1, "PBEsol": -0.06, "LDA": -0.04}, "the_film's_own_edges_eV": {"r²SCAN+rVV10": {"top": {"ionisation_energy": 5.65, "electron_affinity": 1.69}, "bottom": {"ionisation_energy": 6.71, "electron_affinity": 2.75}, "gap": 3.96}, "one-shot HSE06": {"top": {"ionisation_energy": 6.46, "electron_affinity": 1.32}, "bottom": {"ionisation_energy": 7.52, "electron_affinity": 2.38}, "gap": 5.14}}, "r²SCAN+rVV10_sites": [{"what": "Ga", "depth_under_the_top_layer_A": 12.35, "coordination": 3.9, "bond_A": 1.897, "bader_charge_e": 1.89}, {"what": "Ga", "depth_under_the_top_layer_A": 12.4, "distances_to_those_before_A": [3.21], "coordination": 4.4, "bond_A": 1.925, "bader_charge_e": 1.92}, {"what": "O vacancy", "depth_under_the_top_layer_A": 12.66, "distances_to_those_before_A": [3.12, 2.38]}]}}, "r²SCAN+rVV10_structure_with_the_dopants_in_the_top_layer": {"cell_A": [[5.038, 0.0, 0.0], [-0.003, 10.498, 0.0], [0.0, 0.0, 30.2]], "fractional_positions": {"H": "0.3824 0.3521 0.7689; 0.6611 0.8960 0.7647; 0.6772 0.4510 0.2434; 0.2876 0.1751 0.2311", "O": "0.4826 0.6318 0.7419; 0.5558 0.9272 0.7404; 0.4622 0.3375 0.7404; 0.9391 0.1719 0.6842; 0.9336 0.6689 0.6835; 0.0650 0.9202 0.6818; 0.0423 0.4237 0.6809; 0.4705 0.1060 0.6662; 0.5169 0.3611 0.6602; 0.5361 0.8533 0.6598; 0.4530 0.6083 0.6586; 0.9261 0.0551 0.5988; 0.0719 0.3051 0.5984; 0.0783 0.8080 0.5976; 0.9191 0.5564 0.5968; 0.4571 0.1243 0.5806; 0.5378 0.3754 0.5779; 0.5396 0.8763 0.5777; 0.4550 0.6237 0.5768; 0.9174 0.1784 0.5160; 0.0751 0.4301 0.5159; 0.9205 0.6781 0.5147; 0.0703 0.9289 0.5139; 0.4540 0.1084 0.4956; 0.5395 0.3614 0.4948; 0.5426 0.8626 0.4934; 0.4578 0.6112 0.4931; 0.0788 0.3054 0.4357; 0.0918 0.8023 0.4325; 0.9201 0.0538 0.4321; 0.9162 0.5536 0.4317; 0.4510 0.1203 0.4121; 0.5333 0.3758 0.4121; 0.4558 0.6230 0.4086; 0.5507 0.8741 0.4081; 0.8875 0.1930 0.3565; 0.0799 0.9299 0.3534; 0.9222 0.6813 0.3520; 0.0689 0.4356 0.3518; 0.4248 0.1185 0.3298; 0.5247 0.3626 0.3292; 0.5414 0.8696 0.3216; 0.4609 0.6127 0.3206; 0.8624 0.0500 0.2853; 0.0492 0.2999 0.2731; 0.1148 0.8149 0.2686; 0.9223 0.5653 0.2657; 0.5249 0.3928 0.2449; 0.4122 0.1140 0.2433", "Zr": "0.6864 0.5080 0.7016; 0.2896 0.7518 0.7012; 0.7329 0.2251 0.6217; 0.7390 0.7272 0.6179; 0.2667 0.2571 0.5362; 0.2674 0.7602 0.5349; 0.7292 0.2230 0.4529; 0.7398 0.7272 0.4517; 0.2506 0.2588 0.3724; 0.2891 0.7623 0.3674; 0.7979 0.7291 0.2919; 0.6952 0.2269 0.2859", "Ga": "0.7491 0.0059 0.6936; 0.2454 0.2679 0.6931", "Hf": "0.2680 0.9767 0.6220; 0.2554 0.4741 0.6178; 0.7311 0.0089 0.5368; 0.7244 0.5083 0.5355; 0.2609 0.4773 0.4538; 0.2665 0.9745 0.4521; 0.7109 0.5056 0.3695; 0.7269 0.0164 0.3669; 0.2258 0.9885 0.2896; 0.2280 0.4622 0.2884"}}, "notes_on_the_results": {"doubts": ["With the host's own atoms put back, the film with the dopants in the top layer relaxes in PET-MAD to 0.47 eV over the undoped film, so its values probably include a lasting rearrangement of the host or its protons.", "The film with the dopants in the middle is only metastable. Another, in which the bonds far from them change by 0.65 Å, lies 0.18 eV a cell lower in r²SCAN+rVV10. No barrier towards the lower film was calculated, so this one may only rest on a shoulder on the way there.", "With the host's own atoms put back, the film with the dopants in the middle relaxes in PET-MAD to 0.39 eV over the undoped film, so its values probably include a lasting rearrangement of the host or its protons.", "With the dopants in the middle, the bonds of a face's layer change by 0.52 Å, though the film passes our mark, so the values that count from it include that rearrangement.", "The undoped film may have such a lower form too, whether or not its own record has found one, so this doesn't show that the dopants cause it."]}, "run_times": ["a crystal's r²SCAN+rVV10 relaxation in VASP, with steps from PET-MAD, 3 runs (10 to 12 atoms): 219 to 542 s each on 16 vCPUs (AMD EPYC).", "a search of the faces with the learned potential PET-MAD, 4 runs (36 to 78 atoms): 232 to 714 s each on 16 vCPUs (AMD EPYC).", "a film's r²SCAN+rVV10 relaxation in VASP, with steps from PET-MAD, 16 runs (77 to 78 atoms): 1,004 to 2,555 s each on 16 vCPUs (AMD EPYC, Intel Xeon).", "a search of the dopants' sites with the learned potential PET-MAD, 16 runs (77 atoms): 333 to 775 s each on 32 vCPUs (AMD EPYC, Intel Xeon).", "a search of the dopants' sites with the learned potential PET-MAD, 10 runs (77 atoms): 73 to 175 s each on 8 vCPUs (AMD EPYC, Intel Xeon).", "a film's single points in VASP, in r²SCAN+rVV10, r²SCAN, PBEsol and the LDA, with Bader's charges by critic2, 4 runs (77 to 78 atoms): 1,780 to 2,291 s each on 16 vCPUs (AMD EPYC, Intel Xeon).", "a film's r²SCAN+rVV10 single point in VASP, as a triplet, 4 runs (77 to 78 atoms): 3,154 to 6,330 s each on 16 vCPUs (AMD EPYC, Intel Xeon).", "a film's one-shot HSE06 single point in VASP, after one in r²SCAN+rVV10, 4 runs (77 to 78 atoms): 548 to 932 s each on 32 vCPUs (AMD EPYC).", "a crystal's single points in VASP, in r²SCAN+rVV10, r²SCAN, PBEsol and the LDA, with Bader's charges by critic2 (24 atoms): 470 s on 8 vCPUs (AMD EPYC).", "a crystal's one-shot HSE06 single point in VASP, after one in r²SCAN+rVV10 (24 atoms): 182 s on 16 vCPUs (AMD EPYC).", "a crystal's single points in VASP, in r²SCAN+rVV10, r²SCAN, PBEsol and the LDA, with Bader's charges by critic2, 2 runs (10 to 12 atoms): 176 to 196 s each on 16 vCPUs (AMD EPYC).", "a crystal's one-shot HSE06 single point in VASP, after one in r²SCAN+rVV10, 2 runs (10 to 12 atoms): 135 to 215 s each on 8 vCPUs (AMD EPYC)."]}